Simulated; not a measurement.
{"formula": "C15H8Br2N2", "space_group": "P-1", "property": "orbital make-up of the electronic states", "method": {"name": "r²SCAN+rVV10, with Löwdin's projections of the states", "program": "our DFT code", "known_error": "In our tests on 61 crystals, our DFT code and VASP agreed within 0.05 eV on a centre and 1 point on a share nine times in ten, but another choice of orbitals often changes a share by 10 to 60% of itself, and typically moves a centre by 0.1 eV, or by 0.3 for an early metal's d and 0.7 for a metal's p."}, "notes": ["Our DFT code projects the states on free atoms' orbitals, made orthogonal by Löwdin's method, and our own script averages over energy, so counts and shares are approximate.", "A shell's centre is the mean energy of the middle 80% of its filled states, over all its element's atoms, and its marks are the means around their 10% and 90% points. Its count includes its share of the bonds, so a formally empty shell has one too.", "Energies are from the valence-band top, and states are counted down to −12 eV. A shell may have gaps between its marks, so its centre is a mean and needn't be a level. Weight in a distant band can pull a mark far out, and the centre too.", "The shares of the highest filled and the lowest empty state are means over any states that are degenerate with them. Those within 0.3 eV can differ, since a flatter band nearby can outweigh that state.", "The rest of the states lies in shells that aren't named, such as most elements' outer s, or in no orbital, as between the atoms.", "These states are calculated without spin–orbit coupling, which would split Br 4p.", "The remaining notes are on the crystal's structure and ground state.", "In a crystal of molecules, the gap in r²SCAN+rVV10 was typically 35 to 45% narrower than by G₀W₀ in our tests."], "caution": "Some of these results are doubtful; see the notes after them.", "structure": {"cell": {"a": 7.033, "b": 7.46, "c": 14.427, "alpha": 102.45, "beta": 97.32, "gamma": 115.15}, "sites": [["C", "2i", 0.0094, 0.2683, 0.4868], ["C", "2i", 0.0425, 0.4816, 0.7819], ["C", "2i", 0.0492, 0.2643, 0.3937], ["C", "2i", 0.0949, 0.7204, 0.6804], ["C", "2i", 0.1332, 0.6914, 0.7771], ["C", "2i", 0.1495, 0.2545, 0.5583], ["C", "2i", 0.193, 0.8593, 0.8692], ["C", "2i", 0.2045, 0.8224, 0.9601], ["C", "2i", 0.2345, 0.0569, 0.8646], ["C", "2i", 0.2296, 0.2453, 0.3726], ["C", "2i", 0.2594, 0.9805, 0.0458], ["C", "2i", 0.2872, 0.2154, 0.9493], ["C", "2i", 0.3009, 0.1757, 0.0388], ["C", "2i", 0.3274, 0.2351, 0.5353], ["C", "2i", 0.3694, 0.2303, 0.4436], ["H", "2i", 0.1312, 0.7181, 0.497], ["H", "2i", 0.1195, 0.2561, 0.6302], ["H", "2i", 0.1702, 0.6687, 0.9647], ["H", "2i", 0.2236, 0.0889, 0.7948], ["H", "2i", 0.2681, 0.9509, 0.1161], ["H", "2i", 0.2603, 0.2418, 0.3008], ["H", "2i", 0.3146, 0.3671, 0.945], ["H", "2i", 0.5083, 0.2153, 0.4267], ["N", "2i", 0.0314, 0.6887, 0.2166], ["N", "2i", 0.28, 0.7329, 0.7034], ["Br", "2i", 0.3791, 0.3982, 0.1537], ["Br", "2i", 0.4812, 0.7876, 0.3686]], "relaxed_in": "r²SCAN+rVV10", "starting_structure": "a measured one from the Crystallography Open Database"}, "values": {"filled_shells": {"C 2p": {"electrons_per_atom": 2.7, "centre_eV": -4.99, "lower_mark_eV": -9.7, "upper_mark_eV": -1.2}, "H 1s": {"electrons_per_atom": 0.7, "centre_eV": -5.97, "lower_mark_eV": -10.1, "upper_mark_eV": -3.3}, "N 2p": {"electrons_per_atom": 3.4, "centre_eV": -3.57, "lower_mark_eV": -6.2, "upper_mark_eV": -1.5}, "Br 4p": {"electrons_per_atom": 5.0, "centre_eV": -2.5, "lower_mark_eV": -5.7, "upper_mark_eV": -1.0}}, "shares_within_0.3_eV_of_the_valence_band_top_percent": {"C 2p": 64, "Br 4p": 27, "N 2p": 7, "the rest": 1}, "shares_within_0.3_eV_of_the_conduction_band_bottom_percent": {"C 2p": 70, "N 2p": 24, "Br 4p": 3, "the rest": 4}, "shares_of_the_highest_filled_state_percent": {"C 2p": 64, "Br 4p": 29, "N 2p": 6, "the rest": 1}, "shares_of_the_lowest_empty_state_percent": {"C 2p": 69, "N 2p": 24, "Br 4p": 3, "the rest": 4}}, "ground_state": {"method": "r²SCAN+rVV10", "program": "our DFT code", "energy_above_hull_meV_per_atom": 427, "magnetic_order": "none"}, "notes_on_the_results": {"notes": ["What a shell has below the lowest energy that is counted, as in the 2s bands of N, O and F, is left out, so its count can be short. That limit may run through a band here, so the marks and centres of H 1s may depend on it.", "The remaining notes are on the crystal's structure and ground state.", "Its volume ends 8% smaller than in the measured structure from which it began. The calculation leaves out thermal and zero-point expansion."]}, "run_times": {"this_property": ["Our DFT code, r²SCAN+rVV10 single point with density of states (54 atoms, 48 k-points, 324-point k-mesh for the density of states): 2.4 min on 16 vCPUs (AMD EPYC)."]}}